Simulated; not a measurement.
{"formula": "CaTi2F10", "space_group": "C2", "property": "band gap under pressure", "method": {"name": "r²SCAN, from cells of slightly less and more volume with the shape and atoms relaxed, at 0 K", "program": "dft", "known_error": "In our tests of r²SCAN on nine mostly stiff crystals without moments, the gap's dE/d ln V was on average 1.0 eV from the measured one and its dE/dP 7 meV per GPa, though a soft crystal's error per GPa can be many times that."}, "notes": ["The remaining notes are on the crystal's structure and ground state.", "The gap of a halide in r²SCAN is typically 25 to 35% too narrow, by our tests."], "caution": "Some of these results are doubtful; see the notes after them.", "structure": {"cell": {"a": 9.067, "b": 6.547, "c": 7.738, "beta": 117.09}, "sites": [["Ca", "2a", 0, 0, 0], ["Ti", "4c", 0.0096, 0.4609, 0.258], ["F", "2a", 0, 0.3993, 0], ["F", "2b", 0, 0.5029, 0.5], ["F", "4c", 0.0189, 0.7309, 0.1954], ["F", "4c", 0.0181, 0.181, 0.7515], ["F", "4c", 0.2275, 0.44, 0.3844], ["F", "4c", 0.2238, 0.4902, 0.862]], "relaxed_in": "r²SCAN", "starting_structure": "a calculated one from the Materials Project"}, "values": {"gap_slope_with_pressure_meV_per_GPa": -0.1, "gap_slope_with_log_volume_eV": 0.0, "least_direct_gap_slope_with_log_volume_eV": 0.1, "hydrostatic_bulk_modulus_GPa": 18.9}, "ground_state": {"method": "r²SCAN", "program": "dft", "energy_above_hull_meV_per_atom": 38, "band_gap_eV": 4.89, "magnetic_order": "none"}, "notes_on_the_results": {"notes": ["With 2% less and more volume (steps of 0.02 in ln V), and the shape and atoms relaxed, the pressure changes by +0.38 and −0.38 GPa, which is a bulk modulus of 18.9 GPa. Each 1% of volume changes a by 0.42%, b by 0.41% and c by 0.14%, and the angles too.", "The r²SCAN gap changes by +1 meV when squeezed and by +1 meV when stretched, so dE/d ln V is 0.00 eV and dE/dP is −0.1 meV per GPa. The two sides differ, so that slope is rough.", "The least direct gap changes by −2 meV when squeezed and by +2 meV when stretched, so its dE/d ln V is 0.10 eV and its dE/dP is −5.3 meV per GPa.", "Its elastic constants didn't settle whether the structure is mechanically stable, and these results are for it with its symmetry kept.", "A slope of under 1 eV in the volume is within the method's error, so even its sign is unsure.", "The remaining notes are on the crystal's structure and ground state.", "The crystal lies 38 meV per atom above another structure of this formula, one from our own calculations in space group Pban."]}, "run_times": {"this_property": ["r²SCAN relaxation in a fixed cell, 9 runs (13 atoms, 192 k-points): from 12 s (1 step) to 52 s (5 steps) on 16 vCPUs, summing to 3.7 min.", "r²SCAN single point with band energies, 3 runs (13 atoms, 48 k-points): from 23 s (bands at 62 k-points) to 28 s (bands at 60 k-points) on 4 vCPUs (AMD EPYC), summing to 79 s.", "Together these used 65 vCPU-minutes."]}}